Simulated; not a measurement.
{"formula": "NaZn5", "space_group": "P6/mmm", "property": "electric field gradients and quadrupole couplings", "method": {"name": "r²SCAN", "program": "dft", "known_error": "In our tests on 74 crystals, 83 quadrupole couplings of various elements lay typically 10% from the measured ones, and within 25% four times in five, though small ones can be far off."}, "notes": ["The gradients are for atoms at rest. Vzz is the tensor's principal value of largest size. A coupling is the size of eQVzz/h, for the isotope's tabulated quadrupole moment Q (Stone, IAEA, INDC(NDS)-0833, 2021). A site's number counts its element's sites in the structure's order."], "caution": "Some of these results are doubtful; see the notes after them.", "structure": {"cell": {"a": 5.224, "c": 4.222}, "sites": [["Na", "1a", 0, 0, 0], ["Zn", "2c", "1/3", "2/3", 0], ["Zn", "3g", 0.5, 0, 0.5]], "relaxed_in": "r²SCAN", "starting_structure": "a calculated one from the Open Quantum Materials Database"}, "values": {"sites": {"Na": {"Vzz_1e21_V_per_m2": 0.36, "asymmetry": 0.0, "Vzz_axis": "along c", "isotope": "23Na", "quadrupole_coupling_size_MHz": 0.911, "highest_NQR_line_MHz": 0.456}, "Zn1": {"Vzz_1e21_V_per_m2": -3.92, "asymmetry": 0.0, "isotope": "67Zn", "quadrupole_coupling_size_MHz": 11.6, "highest_NQR_line_MHz": 3.47}, "Zn2": {"Vzz_1e21_V_per_m2": 4.53, "asymmetry": 0.34, "isotope": "67Zn", "quadrupole_coupling_size_MHz": 13.4, "highest_NQR_line_MHz": 3.92}}}, "ground_state": {"method": "r²SCAN", "program": "dft", "energy_above_hull_meV_per_atom": 33, "magnetic_order": "none"}, "notes_on_the_results": {"notes": ["At Zn1 and Zn2, a coarser mesh of k-points may change the gradient by up to a quarter, or by 0.04 × 10²¹ V/m² where it is small."]}, "run_times": {"this_property": ["r²SCAN single point with electric field gradients, 2 runs (6 atoms): 22 s (2,160 k-points) and 25 s (4,864 k-points) on 4 vCPUs (Intel Xeon)."]}}